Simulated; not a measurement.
{"formula": "Ca2Au7Ge", "space_group": "P-4m2", "property": "orbital make-up of the electronic states", "method": {"name": "r²SCAN, with Löwdin's projections of the states", "program": "our DFT code", "known_error": "In our tests on 61 crystals, our DFT code and VASP agreed within 0.05 eV on a centre and 1 point on a share nine times in ten, but another choice of orbitals often changes a share by 10 to 60% of itself, and typically moves a centre by 0.1 eV, or by 0.3 for an early metal's d and 0.7 for a metal's p."}, "notes": ["Our DFT code projects the states on free atoms' orbitals, made orthogonal by Löwdin's method, and our own script averages over energy, so counts and shares are approximate.", "A shell's centre is the mean energy of the middle 80% of its filled states, over all its element's atoms, and its marks are the means around their 10% and 90% points. Its count includes its share of the bonds, so a formally empty shell has one too.", "Energies are from the Fermi level, and states are counted down to −12 eV, or −17 for Ge 4s and Ge 4p. A shell may have gaps between its marks, so its centre is a mean and needn't be a level. Weight in a distant band can pull a mark far out, and the centre too.", "Densities of states are of both spins, and are converged to about 5%, except beside narrow peaks and in dips. Those at the Fermi level are averaged over about 0.1 eV, so beside a steep edge they take in its tail.", "The empty d shell of Ca is projected on for the shares, and not for the counts.", "The d shell of Ca is wide enough to take in part of the neighbours' states, so its weight at the Fermi level can be too high.", "These states are calculated without spin–orbit coupling, which would split Au 5d."], "caution": "Some of these results are doubtful; see the notes after them.", "structure": {"cell": {"a": 3.985, "c": 13.266}, "sites": [["Ca", "2g", 0, 0.5, 0.2505], ["Au", "1a", 0, 0, 0], ["Au", "1b", 0.5, 0.5, 0], ["Au", "1c", 0.5, 0.5, 0.5], ["Au", "2g", 0, 0.5, 0.6477], ["Au", "2g", 0, 0.5, 0.8484], ["Ge", "1d", 0, 0, 0.5]], "relaxed_in": "r²SCAN", "starting_structure": "a calculated one from the Alexandria database"}, "values": {"filled_shells": {"Au 5d": {"electrons_per_atom": 9.8, "centre_eV": -4.54, "lower_mark_eV": -6.1, "upper_mark_eV": -2.8}, "Ge 4s": {"electrons_per_atom": 1.8, "centre_eV": -8.2, "lower_mark_eV": -10.5, "upper_mark_eV": -2.0}, "Ge 4p": {"electrons_per_atom": 3.0, "centre_eV": -3.52, "lower_mark_eV": -6.7, "upper_mark_eV": -0.4}}, "states_at_the_fermi_level_per_eV_per_atom": 0.31, "mean_states_per_eV_per_atom_in_ranges_from_the_fermi_level": {"−1.5 to 0 eV": 0.29, "−0.3 to 0 eV": 0.3, "0 to 0.3 eV": 0.33, "0 to 1.5 eV": 0.36}, "shares_at_the_fermi_level_percent": {"Ge 4p": 20, "Au 5d": 16, "Ca 3d": 16, "Ge 4s": 2, "the rest": 46}, "states_at_the_fermi_level_per_eV_per_atom_of_its_element": {"Ca 3d": 0.24, "Au 5d": 0.07, "Ge 4s": 0.06, "Ge 4p": 0.62}}, "ground_state": {"method": "r²SCAN", "program": "our DFT code", "energy_above_hull_meV_per_atom": 88, "magnetic_order": "none"}, "notes_on_the_results": {"notes": ["Within 1.5 eV of the Fermi level the density of states, per eV and atom and averaged over about 0.1 eV, is highest (0.43) at +0.55 eV. Within 1.5 eV of the Fermi level it is lowest (0.21) at −1.15 eV.", "The rest of the states lies in shells that aren't named, such as most elements' outer s, or in no orbital, as between the atoms. At the Fermi level it is so large that the named shells are a poor description. Most metals' empty p shells aren't projected on, so their neighbours' counts and shares take in part of that weight."]}, "run_times": {"this_property": ["Our DFT code, r²SCAN single point with density of states, 2 runs (10 atoms, 243 k-points, 1,445-point k-mesh for the density of states): 17 to 20 s each on 16 vCPUs (AMD EPYC).", "Of these, the runs added for the analysis of the shells (methods run: r²SCAN) used 4.5 vCPU-minutes.", "Of these, the runs added for the analysis of the Fermi level (methods run: r²SCAN) used 5.3 vCPU-minutes.", "A calculation may also rest on runs that weren't added for it."]}}